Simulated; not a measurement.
{"formula": "AuIn2Se4", "space_group": "I-4", "property": "relaxed structure and formation energy", "method": {"name": "r²SCAN+rVV10", "program": "dft"}, "notes": ["A learned potential took the relaxation's first steps, and DFT finished it. No distortion of lower symmetry was looked for, except any that an order of spins or orbitals brings, so the crystal may be unstable against one.", "The values with spin–orbit coupling rest on a further run, with no atom moved. All the others leave it out.", "The hull is built from a list of measured and predicted phases of these elements, in the same method. Most of those were relaxed by a learned potential and then loosely by DFT, which in a few left the potential's cell as it was.", "In our tests the cohesive energies of 22 transition metals missed by 0.4 eV per atom on average, and a compound carries its elements' errors in proportion.", "The states at the Fermi level are averaged over about 0.1 eV.", "A label such as In1 counts that element's sites, in the structure's order.", "The formation energy is relative to fcc Au, fcc In and trigonal Se.", "Our list of phases has no other structure of this formula, so none was compared."], "values": {"formation_energy_eV_per_atom": -0.386, "energy_above_hull_meV_per_atom": 120, "cohesive_energy_eV_per_atom": 3.23, "band_gap_eV": 0.0, "states_at_fermi_level_per_eV_per_atom": 0.77, "unenhanced_sommerfeld_coefficient_mJ_per_K2_per_mol_of_atoms": 1.82, "density_g_per_cm3": 6.52, "volume_Å3_per_atom": 27.0, "magnetic_order": "none", "formation_energy_with_spin_orbit_eV_per_atom": -0.387, "band_gap_with_spin_orbit_eV": 0.0, "states_at_fermi_level_with_spin_orbit_per_eV_per_atom": 0.77, "dimensions_of_bonding": 3, "is_polar": false, "nearest_neighbours_Å": {"Au–Se": 2.57, "In–Se": 2.61}, "neighbours": {"Au": "4 Se at 2.57 Å [AuSe₄ tetrahedron, angles 102 to 113°]", "In1": "4 Se at 2.61 Å [InSe₄ tetrahedron, angles 103 to 113°]", "In2": "4 Se at 2.61 Å [InSe₄ tetrahedron, angles 105 to 119°]", "Se": "1 Au at 2.57 Å and 2 In at 2.61 Å"}, "lowest_mixture_of_other_formulas": [{"formula": "In2Se3", "space_group": "I4_1/amd", "share_of_atoms": 0.714, "formation_energy_eV_per_atom": -0.674, "structure_is_by_analogy": true}, {"formula": "AuSe", "space_group": "C2/m", "share_of_atoms": 0.286, "formation_energy_eV_per_atom": -0.088, "structure_is_from": "the Materials Project"}], "energy_above_that_mixture_meV_per_atom": 120}, "structure": {"cell": {"a": 5.66, "c": 11.799}, "sites": [["Au", "2a", 0, 0, 0], ["In", "2b", 0, 0, 0.5], ["In", "2c", 0, 0.5, 0.25], ["Se", "8g", 0.2167, 0.2769, 0.8627]], "relaxed_in": "r²SCAN+rVV10", "before_relaxation": {"source": "a calculated one from the Alexandria database", "space_group": "I-4", "cell": {"a": 5.797, "c": 11.916}, "sites": [["Au", "2a", 0, 0, 0], ["In", "2b", 0, 0, 0.5], ["In", "2c", 0, 0.5, 0.25], ["Se", "8g", 0.2194, 0.2738, 0.8638]]}}, "notes_on_the_results": {"notes": ["Through its 4 Se, Au shares corners with 8 In. Through its 4 Se, each In shares corners with 4 Au and 4 In (In–Se–In 103°).", "No lower state came from starting with parallel or opposed spins."], "on_the_method": {"known_error": "On compounds with a large volume per atom in our tests, it missed measured formation enthalpies by 0.06 eV per atom and volumes by 1.7% on average. Its competing phases and elements may have used any of our builds. Put on one zero, their energies agreed within 0.13 meV per atom in nine of ten, but about one magnetic run in fifty ended in another state."}}, "run_times": {"relaxation_and_ground_state": ["The learned potential PET-MAD, first guess at the structure, which DFT may not use (7 atoms): 16 s on 4 vCPUs (Intel Xeon).", "r²SCAN+rVV10 single point, 7 runs (7 atoms): from 14 s (200 k-points, light settings) to 36 s (200 k-points, spin-polarised, light settings) on 4 vCPUs (Intel Xeon), summing to 3.1 min.", "r²SCAN+rVV10 single point, 2 runs (14 atoms, spin-polarised, light settings): 8 s (100 k-points) and 11 s (128 k-points) on 16 vCPUs (AMD EPYC).", "r²SCAN+rVV10 relaxation (7 atoms, 200 k-points, 6 steps): 9 s on 16 vCPUs (AMD EPYC).", "r²SCAN+rVV10 single point with band energies (7 atoms, 245 k-points, bands at 150 k-points): 17 s on 16 vCPUs (Intel Xeon).", "r²SCAN+rVV10 single point with density of states (7 atoms, 5×5×5 k-mesh, 10×10×10 k-mesh for the density of states): 15 s on 16 vCPUs (Intel Xeon).", "r²SCAN+rVV10+SOC single point with density of states (7 atoms, 5×5×5 k-mesh, 10×10×10 k-mesh for the density of states): 30 s on 16 vCPUs (Intel Xeon).", "Together these used 37 vCPU-minutes."]}}